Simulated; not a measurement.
{"formula": "KCl", "space_group": "Fm-3m", "property": "the elastic constants, and the bulk, shear and Young's moduli", "method": {"name": "small strains, starting from the crystal as relaxed in r²SCAN", "program": "VASP 6.6.1", "run_in": "r²SCAN", "as_run": ["VASP strained the relaxed crystal, in r²SCAN."], "in_general": "The cell is strained slightly along each independent direction, its atoms are relaxed, and the elastic constants are read from the stresses, in the ground state's own method and magnetic order. The moduli are Hill's means for a dense polycrystal at 0 K. They say how a perfect crystal gives at first, and nothing of when it yields or breaks. Our DFT code, VASP or ABINIT gives the forces and stresses, and our own scripts fit the constants to them. Outside our DFT code they also relax the atoms, and they correct VASP's stress for its cutoff."}, "notes": ["VASP strained the relaxed crystal, in r²SCAN."], "values": {"bulk_modulus_in_GPa": 19, "shear_modulus_in_GPa": 10, "Young's_modulus_in_GPa": 27}, "structure": {"cell": {"a": 6.289}, "sites": [["K", "4a", 0, 0, 0], ["Cl", "4b", 0.5, 0.5, 0.5]], "relaxed_in": "r²SCAN", "starting_structure": "a measured one from the Crystallography Open Database"}, "notes_on_the_results": {"notes": ["Elastic constants in GPa (atoms relaxed under strains of about 1%): C₁₁ = 45.9, C₁₂ = 5.7, C₄₄ = 6.5.", "A polycrystal, by Hill's mean: bulk modulus 19.1 GPa, shear modulus 10.5 GPa, Young's modulus 26.6 GPa, Poisson's ratio 0.27."]}, "run_times": {"this_calculation": ["The learned potential PET-OMat, finite-difference Hessian to precondition DFT's relaxation, 2 runs (2 atoms): 1 s each on 4 vCPUs (AMD EPYC).", "VASP, r²SCAN relaxation in a fixed cell for the elastic constants, 2 runs (2 atoms, 7×7×7 k-mesh, 1 step): 21 to 23 s each on 4 vCPUs (AMD EPYC).", "Together these used 3.1 vCPU-minutes."]}}